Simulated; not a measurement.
{"formula": "Nb2AlC", "space_group": "P6_3/mmc", "property": "the optical frequencies, with the atoms that move in each", "method": {"name": "lattice dynamics at Γ, starting from the crystal as relaxed in r²SCAN", "program": "our DFT code", "run_in": "r²SCAN", "as_run": ["Our DFT code calculated the vibrations at Γ by perturbation theory in r²SCAN, for the relaxed crystal."], "in_general": "The harmonic frequencies at the zone centre of the primitive cell are calculated in the ground state's own method and magnetic order, for a metal or an insulator. They leave out the longitudinal shift, anharmonicity and the rest of the zone, so they can't show that a crystal is stable. Against 15 or more crystals' measurements, r²SCAN's and HSE06's highest frequency was typically 2 or 3% off, more if soft. Our DFT code gives the force constants, or VASP the forces on displaced atoms, from which our own scripts take them. The scripts impose the crystal's symmetry and the acoustic sum rule, and find the modes."}, "notes": ["Our DFT code calculated the vibrations at Γ by perturbation theory in r²SCAN, for the relaxed crystal."], "values": {"lowest_optical_vibration_at_Γ_in_cm⁻¹": 85, "highest_vibration_at_Γ_without_the_longitudinal_shift_in_cm⁻¹": 634}, "structure": {"cell": {"a": 3.104, "c": 13.954}, "sites": [["Nb", "4f", "1/3", "2/3", 0.5894], ["Al", "2c", "1/3", "2/3", 0.25], ["C", "2a", 0, 0, 0]], "relaxed_in": "r²SCAN", "starting_structure": "a calculated one from the Materials Project"}, "notes_on_the_results": {"notes": ["Optical vibrations at Γ in cm⁻¹, each with the element that has the largest share of its kinetic energy: 85 (×2, 94% Nb), 125 (94% Nb), 144 (×2, 55% Nb), 176 (×2, 100% Nb), 186 (×2, 88% Al), 196 (×2, 55% Al), 219 (81% Nb), 258 (100% Nb), 338 (81% Al), 351 (88% Al), 610 (94% C), 612 (94% C), 634 (×2, 94% C), 634 (×2, 94% C).", "Each element's frequency in cm⁻¹, if one of its atoms moved in every primitive cell, all in step, with the other atoms held, as a root mean square over sites and directions: Nb 189, Al 235 and C 609. That leaves out the forces between an atom and its own copies, the nearest 3.1 Å away, so an atom that moved alone could be far faster. The root mean square of all the frequencies at Γ, with the three acoustic ones as zero, is 353 cm⁻¹."]}, "run_times": {"this_calculation": ["Our DFT code, r²SCAN DFPT Γ-point phonons with their ground state (8 atoms, 1,024 k-points): 2.9 min on 16 vCPUs (Intel Xeon)."]}}